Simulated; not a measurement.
{"what": "Modifying a surface, as before an etch: added O, on bare Rh(111)", "coverage": "4 O atoms in the cell, which is 5.4 per nm², or 1/3 for each (1×1) cell of the unreconstructed face", "series": "The coverage changes, through 1, 3, 4, 6, 9, 12 and 18 in the cell.", "method": "Plane-wave PAW DFT in our DFT code, with a smooth cutoff centred on 570 eV, a shifted 4×4 mesh, a dipole correction, and Gaussian smearing of 0.2 eV, extrapolated to zero. Slabs and gases were relaxed in r²SCAN+rVV10. RPBE and rev-vdW-DF2 are single points on the r²SCAN+rVV10 structures and lattice, and of those only rev-vdW-DF2 has dispersion. The cell keeps the untreated lattice, so a modified layer can be strained. Energies have no zero-point, thermal or spin–orbit terms, and none is a barrier. Each slab's energy had a search for lower electronic states, spin-polarised ones included. Each gas is the lowest of a few shapes, in each functional's own lowest spin, which needn't be the measured ground state.", "starting_surface": "Rh₆₀, over 74.6 Å². The slab was cut from the bulk crystal, with 5 atomic layers. The lowest 2 are held at the bulk's places.", "search": "Basin hopping with short anneals, on the learned potentials PET-MAD-XS and PET-MAD-S (1.6), which have no spin, tried 9,126 structures, with the added atoms on the surface, in its bonds and beneath it. The lowest structures with other added elements were also tried here, first on a learned potential. The surface's own atoms could move, but none was added or lost. A structure didn't count if a molecule had come off, if two like added atoms had bonded, if one lay among the held atoms, or if it stood over 6 Å above the starting top. DFT calculated 17 of them and relaxed 6, with PET-MAD-S choosing the optimiser's steps. The lowest in this cell needn't be the real surface's form, nor one that it can reach.", "known_errors": "This kind's check against measurements passed for structures, and missed for energies and levels. In r²SCAN+rVV10, 25 bond lengths of adatoms on metals, Si and Ge were off by a mean 1.3% (0.03 Å), and the commonest site was right in all 30 layers, though for I on Ni(100) the lowest structure was a rebuilt one, and not the measured overlayer. It overbound H, O, Cl and I on metals by a mean 12% of the bond to the free atom (0.41 eV in 14 cases, against a mark of 8%), and by 28% in the four with a halogen. On those 14, rev-vdW-DF2 erred by 12% and RPBE by 5%. They take the lowest calculated coverage, which can be below the measured one. In r²SCAN+rVV10, eight changes of a work function, ionisation energy or electron affinity were off by a mean 38% (0.51 eV, against a mark of 25%), and 11 of 12 measured signs were right. The largest error was 87% (2.6 eV), for O on diamond, where the search found a rebuilt layer that the real surface needn't have. Against nine measured enthalpies of reactions among main-group gases, the bare electronic energies were off by a mean 2% (0.16 eV) in r²SCAN+rVV10, 8% in RPBE, 5% in rev-vdW-DF2 and 2% in HSE06. Against four of tungsten's fluorides, which also lack spin–orbit coupling, r²SCAN+rVV10 overbound by a mean 7% (0.9 eV). Removal energies haven't been checked against measurements, and aren't etch rates. They can jump by several eV between coverages, with how well the hole heals. Of about 1,600 whose remaining atoms another calculation also reached, a fifth were over 10% lower with the rest in its lowest known form. RPBE's removal energies can be far below the others'. In one test each on Si, TiN and HfO₂, relaxing the slabs in RPBE at its own volume raised them by 1, 5 and 19% (up to 0.65 eV), which closed under a fifth of that difference. A second search, twice as hard and from another seed, ended over 0.05 eV a cell above or below the first in 3 of 78 plain overlayers, and in 33 of 76 rebuilt layers. Those 33 differed by a median 3% of the mean reaction energy (0.04 eV), and four by over 10%. On the same structures and one k-point, VASP differed from our DFT code by a mean 0.7% in both 173 reaction energies (0.01 eV) and 100 removal energies (0.03 eV).", "doubts": ["Some of these results are doubtful; see the notes after them."], "lowest_structure_in_r²SCAN+rVV10": "The added atoms lie on the surface, and break none of its back bonds.", "reaction_energies_eV (negative is downhill)": [{"reaction": "1/2 O₂(g) → O(surface)", "mean_from_the_starting_surface": {"r²SCAN+rVV10": -2.16, "RPBE": -1.59, "rev-vdW-DF2": -2.08}, "methods_on_its_sign": "they agree", "mean_from_3_to_4_in_the_cell": {"r²SCAN+rVV10": -1.82, "RPBE": -1.23, "rev-vdW-DF2": -1.75}}, {"reaction": "O(g) → O(surface)", "mean_from_the_starting_surface": {"r²SCAN+rVV10": -4.99, "RPBE": -4.48, "rev-vdW-DF2": -5.16}, "methods_on_its_sign": "they agree"}, {"reaction": "H₂O(g) → O(surface) + H₂(g)", "mean_from_the_starting_surface": {"r²SCAN+rVV10": 0.32, "RPBE": 0.77, "rev-vdW-DF2": 0.35}, "methods_on_its_sign": "they agree"}], "taking_off_an_atom": {"about": "The energy to take one atom of the surface into the gas, alone or with ligands from within 5 Å. PET-MAD-S ranked up to 12 unlike atoms that have enough within that reach, mostly with only their own and the nearest others, and DFT relaxed what the easiest of those left behind. That had no further search, so each value is an upper bound on its reaction's energy in this cell. A lone atom was taken from a modified site. Bonds and moves are net changes, since a like atom can drop into the hole. Only these products were tried.", "from_this_surface": [{"leaves_as": "Rh(g)", "its_unpaired_electrons_in_r²SCAN+rVV10": 3, "energy_eV": {"r²SCAN+rVV10": 7.05, "RPBE": 5.83, "rev-vdW-DF2": 7.24}, "methods_on_the_sign": "they agree", "bonds_cut": {"Rh–Rh": 9, "Rh–O": 1}, "atoms_tried": 7, "largest_move_of_the_rest_Å": 0.15, "doubts": ["Some of these results are doubtful; see the notes after them."], "notes_on_the_results": {"doubts": ["It's magnetic in r²SCAN+rVV10 (7.3 μB over all atoms) but hardly or not at all in RPBE, so that may be r²SCAN's known excess of magnetism."]}}, {"leaves_as": "RhO₂(g)", "its_unpaired_electrons_in_r²SCAN+rVV10": 1, "energy_eV": {"r²SCAN+rVV10": 7.53, "RPBE": 5.01, "rev-vdW-DF2": 6.75}, "methods_on_the_sign": "they agree", "bonds_cut": {"Rh–Rh": 9, "Rh–O": 5}, "its_ligands": "It had 1 of its 2 ligands, and took 1 from other atoms.", "atoms_tried": 12, "largest_move_of_the_rest_Å": 0.15, "doubts": ["Some of these results are doubtful; see the notes after them."], "notes_on_the_results": {"doubts": ["It's magnetic in r²SCAN+rVV10 (9.0 μB over all atoms) but hardly or not at all in RPBE, so that may be r²SCAN's known excess of magnetism.", "In r²SCAN+rVV10 the program warned of: unconfirmed state.", "In RPBE the program warned of: unconfirmed state.", "In rev-vdW-DF2 the program warned of: unconfirmed state."]}}], "from_the_starting_surface": [{"leaves_as": "Rh(g)", "its_unpaired_electrons_in_r²SCAN+rVV10": 3, "energy_eV": {"r²SCAN+rVV10": 7.18, "RPBE": 6.11, "rev-vdW-DF2": 7.41}, "methods_on_the_sign": "they agree", "bonds_cut": {"Rh–Rh": 9}, "atoms_tried": 1, "largest_move_of_the_rest_Å": 0.04, "doubts": ["Some of these results are doubtful; see the notes after them."], "notes_on_the_results": {"doubts": ["It's magnetic in r²SCAN+rVV10 (10.7 μB over all atoms) but hardly or not at all in RPBE, so that may be r²SCAN's known excess of magnetism.", "In r²SCAN+rVV10 the program warned of: unconfirmed state.", "In RPBE the program warned of: unconfirmed state.", "In rev-vdW-DF2 the program warned of: unconfirmed state."]}}]}, "the_modified_layer": {"about": "All in r²SCAN+rVV10, as means over each group. For the surface's own atoms, two numbers are the values before and after the modification. Bonds are judged by distance. A back bond joins two of the starting surface's atoms, other than H and terminal groups, and counts as broken once it's 25% longer or another atom has gone into it. ICOHP (more negative for a stronger covalent bond, and not a bond energy) and the bond order ICOBI come from our DFT code's own, still provisional projection, and compare only between bonds of the same elements. Bader's charges are left out where their basins are in doubt. Löwdin's depend on the projection, and show only trends.", "added_atoms": [{"atoms": "3 O, bonded to 3 Rh, in an fcc hollow", "height_over_those_Å": 1.21, "Bader_charge_e": -0.77, "Löwdin_charge_e": -0.6, "O–Rh": {"length_Å": 1.979, "ICOHP_eV": -3.33, "ICOBI": 0.47}}, {"atoms": "1 O, bonded to 3 Rh, in an hcp hollow", "height_over_those_Å": 1.21, "Bader_charge_e": -0.76, "Löwdin_charge_e": -0.59, "O–Rh": {"length_Å": 1.971, "ICOHP_eV": -3.41, "ICOBI": 0.48}}], "lowest_and_highest_added_atom_over_the_starting_top_Å": [1.25, 1.3], "mean_distance_to_the_nearest_like_added_atom_Å": {"O": 3.46}, "the_surface's_atoms": [{"atoms": "10 Rh, bonded to 1 O of the added atoms", "rise_Å": 0.06, "Bader_charge_e": [-0.05, 0.24], "change_of_Löwdin_charge_e": 0.22, "size_of_the_Hirshfeld_moment_μB": [0.26, 0.03], "back_bonds_an_atom": {"before": 9.0, "kept": 9.0}, "kept_back_bonds": {"to": "Rh", "length_Å": [2.668, 2.686], "ICOHP_eV": [-1.27, -1.12], "ICOBI": [0.255, 0.228]}}, {"atoms": "1 Rh, bonded to 2 O of the added atoms", "rise_Å": 0.18, "Bader_charge_e": [-0.05, 0.45], "change_of_Löwdin_charge_e": 0.41, "size_of_the_Hirshfeld_moment_μB": [0.26, 0.01], "back_bonds_an_atom": {"before": 9.0, "kept": 9.0}, "kept_back_bonds": {"to": "Rh", "length_Å": [2.668, 2.732], "ICOHP_eV": [-1.27, -0.96], "ICOBI": [0.255, 0.204]}}], "broken_back_bonds_in_the_cell": 0, "the_cell's_net_and_summed_absolute_moments_μB": {"before": [8.81, 10.3], "after": [3.92, 7.1], "note": "5.5 of that last sum lies on the held atoms at the slab's back, and not in the modified layer."}}, "levels_eV": {"work_function_before_and_after": {"r²SCAN+rVV10": [5.24, 5.96], "RPBE": [4.99, 5.61], "rev-vdW-DF2": [5.44, 6.04]}, "its_change": {"r²SCAN+rVV10": 0.72, "RPBE": 0.62, "rev-vdW-DF2": 0.6}}, "other_structures": {"others_that_r²SCAN+rVV10_relaxed_to_within_0.01_to_0.2_eV_a_cell": 4, "some_with_other_sites_or_bonds (which needn't be the next lowest)": [{"r²SCAN+rVV10_energy_above_this_one_eV_a_cell": 0.05, "added_atoms": "4 O bonded to 3 Rh, in an fcc hollow. Broken bonds of the surface's own: 0."}, {"r²SCAN+rVV10_energy_above_this_one_eV_a_cell": 0.84, "added_atoms": "4 O bonded to 3 Rh. Broken bonds of the surface's own: 41. New ones: 41."}]}, "structure": {"about": "Relaxed in r²SCAN+rVV10, in Cartesian Å, and without its 36 deepest atoms.", "cell": [[9.279, 0.0, 0.0], [-4.639, 8.036, 0.0], [0.0, 0.0, 28.0]], "added": ["O 4.64 5.27 12.00", "O -0.04 5.35 12.00", "O 0.05 0.10 11.99", "O 5.39 1.35 11.95"], "others": ["Rh 3.80 6.71 10.88", "Rh 1.59 0.02 10.77", "Rh -0.80 3.98 10.77", "Rh 3.83 1.34 10.76", "Rh 6.15 5.32 10.76", "Rh 1.49 5.38 10.76", "Rh -0.85 6.68 10.76", "Rh -0.73 1.39 10.74", "Rh 6.23 2.66 10.74", "Rh 6.17 0.00 10.74", "Rh 3.81 4.02 10.74", "Rh 1.60 2.70 10.68", "Rh -1.54 8.03 8.57", "Rh 3.09 8.03 8.57", "Rh 3.09 5.37 8.57", "Rh 7.73 2.67 8.57", "Rh 3.11 2.68 8.56", "Rh -1.56 5.35 8.54", "Rh 0.77 6.70 8.53", "Rh -3.86 6.70 8.53", "Rh 5.41 4.01 8.53", "Rh 0.77 4.02 8.52", "Rh 0.78 1.34 8.51", "Rh 5.41 1.33 8.49"]}, "notes_on_the_results": {"doubts": ["It's magnetic in r²SCAN+rVV10 (7.1 μB over all atoms) but hardly or not at all in RPBE, so that may be r²SCAN's known excess of magnetism.", "Of the starting surface: It's magnetic in r²SCAN+rVV10 (10.3 μB over all atoms) but hardly or not at all in RPBE, so that may be r²SCAN's known excess of magnetism."]}, "run_times": ["r²SCAN+rVV10 relaxation of the starting surface in our DFT code, with other functionals' single points (60 atoms): 2,460 s on 16 vCPUs (AMD EPYC).", "r²SCAN+rVV10 relaxations of a gas in our DFT code, with other functionals' single points, 6 runs (1 to 3 atoms): 29 to 2,638 s each on 8 vCPUs (AMD EPYC).", "relaxations with the treatment undone, on the learned potential PET-MAD-S (1.6): 14 s on 32 vCPUs (AMD EPYC).", "r²SCAN+rVV10 relaxations of the surfaces that products leave behind, in our DFT code, with other functionals' single points, 2 runs (59 to 61 atoms): 1,596 to 5,164 s each on 32 vCPUs (AMD EPYC).", "basin hopping on the learned potentials PET-MAD-XS and PET-MAD-S (1.6), 2 runs (64 atoms): 664 to 727 s each on 16 vCPUs (AMD EPYC, Intel Xeon).", "r²SCAN+rVV10 relaxations of a coverage's candidates in our DFT code, with other functionals' single points, 2 runs (64 atoms): 1,804 to 19,865 s each on 32 vCPUs (Intel Xeon).", "relaxations with a learned potential, and not DFT (64 atoms): 1 s on one shared H100."]}